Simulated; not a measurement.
{"formula": "Ti4BN2", "space_group": "Cmcm", "property": "optical response and colour of a metal", "method": {"name": "r²SCAN", "program": "dft", "known_error": "In our tests on 21 metals, its reflectance near 633 nm missed the measured one by 4 percentage points in the median, but by 19 to 28 in copper, TiN and AuAl₂, and in an earlier test by 38 in VN."}, "notes": ["The spectrum is that of independent particles, without local fields or spin–orbit coupling. The free electrons' damping isn't calculated, but taken as 0.1 eV. The transitions between bands are smeared by 0.1 eV, and their lifetimes, which would smooth peaks and dips, are left out.", "A reflectance is a flat surface's at normal incidence, and the colour is that of its mirror reflection in daylight. They and ε are means over polarisations. The film is free-standing and has that mean ε, and the sunlight is AM1.5G. The sphere is far smaller than the wavelength, and a value for a range is a mean over photon energy.", "The lowest plasmon is taken as the first energy at which ε₁ rises through zero with an ε₂ under 2, or under 5 if that zero is sharp. The strongest peak of energy loss can lie far higher. Over 8 eV ε₁ often grazes zero, so the plasmon can be many eV wide, and another zero could have counted. Its energy hasn't been tested against measurement."], "values": {"unscreened_plasma_energy_of_free_electrons_eV": 2.88, "least_unscreened_plasma_energy_over_polarisations_eV": 2.56, "polarisation_of_plasmon_and_onset": "along a", "lowest_plasmon_eV": 13.09, "interband_onset_eV": null, "reflectance_percent": {"450 nm": 47, "550 nm": 46, "633 nm": 50, "650 nm": 51}, "permittivity_at_633_nm": {"ε1": 0.52, "ε2": 16}, "interband_ε2": {"0.5 eV": 48, "0.75 eV": 47, "1 eV": 41, "1.25 eV": 32, "1.5 eV": 22, "2 eV": 16, "3 eV": 14, "5 eV": 8.8}, "colour_CIELAB": {"L*": 74, "a*": 3, "b*": 0, "C*": 4}, "sunlight_absorbed_by_an_opaque_piece_percent": 45, "daylight_through_a_10_nm_film_percent": 30, "width_of_hyperbolic_range_eV": 0.0, "absorption_of_a_small_sphere_in_water_um2_per_um3": {"400 to 700 nm": 15, "700 to 1350 nm": 5.3}, "mean_interband_ε2_from_800_to_2500_nm": 38}, "structure": {"cell": {"a": 3.047, "b": 9.879, "c": 10.212}, "sites": [["Ti", "4a", 0, 0, 0], ["Ti", "4c", 0, 0.4421, 0.25], ["Ti", "8f", 0, 0.2697, 0.6158], ["B", "4c", 0, 0.1064, 0.25], ["N", "8f", 0, 0.3642, 0.0632]], "relaxed_in": "r²SCAN", "starting_structure": "a calculated one from the Alexandria database"}, "ground_state": {"method": "r²SCAN", "program": "dft", "energy_above_hull_meV_per_atom": 26, "magnetic_order": "none"}, "notes_on_the_results": {"notes": ["The free electrons' plasma energy is 2.88 eV (3.4 along a, 2.7 along b and 2.6 along c). The plasmon is given for light polarised along a, where the crystal conducts best. That polarisation's ε₁ first rises through zero at 0.67 eV, but with an ε₂ of 41 that is too damped to count as a plasmon. The lowest zero that is sharp, or has little loss, is the plasmon at 13.09 eV.", "For light polarised along a, the ε₂ of the transitions between bands is already over 1 at 0.3 eV, the lowest energy that is looked at, so no onset is given. A clear window, in which it stays under 1 just above the plasmon, is looked for only where the plasmon lies under 5 eV.", "At 633 nm, by axis, ε is −1.1 + 15i along a, −1.5 + 15i along b and 4.2 + 18i along c. Depending on the polarisation, it reflects 51% along a, 51% along b and 49% along c, a contrast of 2 points.", "The absorption of a small sphere of it in water has no strong, clear peak between 0.5 and 5 eV, but rises to 50 μm² per μm³ by 5 eV. The sphere's plasmon needs ε₁ near −3.5 and a small ε₂.", "From 0.76 eV to 2.23 eV, ε₁ is negative for one polarisation and positive for another, and that is the widest of several such stretches. But to count as hyperbolic it has to be larger in size than ε₂ in both, and no such range is 0.05 eV wide. Within that stretch it comes nearest at 1.04 eV, where ε is 3.3 + 48i along a, −11 + 41i along b and 8.4 + 32i along c."]}, "run_times": {"this_property": ["r²SCAN single point with independent-particle optics (14 atoms, 450 k-points, 91 empty bands): 39 min on 4 vCPUs (AMD EPYC)."]}}